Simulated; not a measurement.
{"step": "HCOOH* + Br* → HCOO* + HBr*", "face": "Mo(110)", "about": "Part of a network of reactions for the thermal atomic layer deposition of Mo on itself. The slab was cut from the crystal at rev-vdW-DF2's lattice (a = 3.149 Å), and is 6.7 Å thick, with its lowest 50% of atoms held. In rev-vdW-DF2's tests of this slab with Cl, CO and an adatom, a finer k-mesh than the energies' moved an energy of adsorption by up to 0.03 eV (1.5%), a wider cell (where the site was the same) by 0.02 eV (0.8%), and more held layers by 0.02 eV (0.9%), where the percentages are of those energies' mean size. ", "method": "Plane-wave PAW DFT in our DFT code. rev-vdW-DF2 made the structures and vibrations, from starts that learned potentials proposed, and r²SCAN+rVV10, optB88-vdW and RPBE are single points on those structures. optB88-vdW is close kin to rev-vdW-DF2, so their agreement shows little, and RPBE has no dispersion, so it binds large fragments too weakly. A star marks what is adsorbed. Each fragment is alone in its cell on a clean face, where a film that grows is crowded and rough. Energies are electronic, with no zero-point energy unless they say so. The slab is Mo64, with its lowest 32 atoms held, in a cell of 1.12 nm² by 22.5 Å, with a dipole correction. Its k-mesh is 2×2 shifted for structures and 3×3 for energies, which are extrapolated from a Gaussian smearing of 0.2 eV. Each energy had a search for lower electronic states. rev-vdW-DF2's also tested for a magnet, and the other methods have spin only where it found one. Wavenumbers are with the slab held still, so by the reduced mass the stretch of a bond to one of its atoms is too low, by up to about half where that atom is much the lighter. Reactants and products are each at their lowest found, and apart, from runs that aren't among those timed here. Atoms count as bonded within 1.22 times the sum of their covalent radii plus 0.1 Å, and hollows of different stacking aren't told apart.", "search": "The learned potential PET-MAD began 18 scans and 40 guesses with the bonds half made, and refined the lowest, which it also tried at 24 other places. Another learned potential climbed from 32 copies of the lowest tops. DFT tried 2 of the lowest paths, and a lower one may exist. Moves between sites and conformers are taken to be faster than the step. One calculator jumped between all these structures, which is the likely cause of any warning on its trajectory's energy.", "known_errors": ["Against 15 barriers of small molecules on Ru, Rh, Ir and NiAl, derived from measurements (three are those of functionals that match molecular beams, one of them RPBE), the mean absolute error was 0.41 eV (46% of the mean size) in rev-vdW-DF2, 0.50 (55%) in r²SCAN+rVV10, 0.35 (39%) in optB88-vdW and 0.16 (18%) in RPBE. On average rev-vdW-DF2 put the 7 from the gas 0.56 eV (77%) too low, the 5 splittings on the surface 0.29 eV (31%) too low and the 3 recombinations 0.28 eV (22%) too high. In rev-vdW-DF2, 29 differences between them of over 0.2 eV (0.87 on average) were 58% off, and 86% had the right sign. So rev-vdW-DF2 missed our pass mark (0.2 eV and 25%, with differences under 50% off and 85% right in sign). RPBE met it. Trends between faces are barely tested. No measured case had a halogen, a precursor or a large ligand, or was on Mo or a silicide.", "A random 162 steps were searched again on PET-MAD alone, about three times as hard and from another seed. In rev-vdW-DF2 its top was over 0.1 eV lower (about 14% of a typical barrier) in 24, and that much higher in 11. Only 10 of the lower ones were converged saddles that lead to the products, and those were at most 0.5 eV lower.", "As a test of the program alone, VASP made r²SCAN+rVV10 single points on the same structures for 1099 steps of smaller fragments without spin. Its barriers differed from our DFT code's by a mean 0.004 eV (0.6% of their mean size), and by at most 0.03."], "outcome": "The top is a saddle that was converged on DFT's forces, with a negative curvature along its mode. DFT relaxations from its two sides gave the structures before and after it. Those could stop at 0.05 eV/Å, so either may be a shelf and no true minimum.", "top_above_the_reactants_eV": {"rev-vdW-DF2": 1.44, "r²SCAN+rVV10": 1.56, "optB88-vdW": 1.46, "RPBE": 1.47, "range": "0.12 eV, 8% of their mean size (0.12 eV without RPBE)"}, "reaction_energy_eV": {"rev-vdW-DF2": 1.42, "r²SCAN+rVV10": 1.54, "optB88-vdW": 1.45, "RPBE": 1.42, "range": "0.12 eV, 8% of their mean size (0.12 eV without RPBE)", "signs": "agree"}, "rates": {"about": "By transition-state theory, at kT/h over the highest in free energy of the top and the two sides, with no tunnelling, diffusion or count of equivalent paths. Where two fragments meet, a constant is per site, and is to be multiplied by both coverages. The adsorbate's atoms vibrate harmonically on a rigid slab, with imaginary modes and those under 50 cm⁻¹ raised to that, which understates the entropy of what is loosely bound.", "°C": [200, 300, 400], "forward": {"rev-vdW-DF2_zero_point_change_to_the_top_eV": -0.14, "rev-vdW-DF2_prefactor_over_the_top_at_300_°C_per_s": "6.0e+12", "log10_rate_constant_per_s": {"rev-vdW-DF2": [-1.1, 1.4, 3.1], "r²SCAN+rVV10": [-2.4, 0.3, 2.2], "optB88-vdW": [-1.3, 1.2, 3.0], "RPBE": [-1.4, 1.1, 2.9], "range": [1.3, 1.1, 0.9], "range_without_RPBE": [1.3, 1.1, 0.9]}}, "backward": {"rev-vdW-DF2_zero_point_change_to_the_top_eV": 0.0, "rev-vdW-DF2_prefactor_over_the_top_at_300_°C_per_s": "1.7e+12", "log10_rate_constant_per_s": {"rev-vdW-DF2": [12.1, 12.1, 12.1], "r²SCAN+rVV10": [12.1, 12.1, 12.1], "optB88-vdW": [12.2, 12.2, 12.2], "RPBE": [11.7, 11.8, 11.9], "range": [0.5, 0.4, 0.3], "range_without_RPBE": [0.1, 0.1, 0.1]}}}, "in_rev-vdW-DF2": {"apart": {"HCOOH*": "O to 2 Mo; C to 1 Mo; O to 1 Mo", "Br*": "Br to 3 Mo", "HBr*": "Br to 2 Mo", "HCOO*": "O to 2 Mo (×2); C to 2 Mo"}, "along_the_path": {"before": {"eV_against_the_top_on_the_structures_mesh": -1.34, "parting_O4–H5_Å": 0.98, "forming_H5–Br6_Å": 3.38, "bonded": "O to 2 Mo; C to 3 Mo; O to 1 Mo; Br to 3 Mo"}, "top": {"eV_against_the_top_on_the_structures_mesh": 0.0, "parting_O4–H5_Å": 1.76, "forming_H5–Br6_Å": 1.53, "bonded": "O to 2 Mo (×2); C to 2 Mo; Br to 2 Mo"}, "after": {"eV_against_the_top_on_the_structures_mesh": -0.06, "parting_O4–H5_Å": 2.84, "forming_H5–Br6_Å": 1.5, "bonded": "O to 2 Mo (×2); C to 2 Mo; Br to 2 Mo"}}, "at_the_top": {"bonds_to_the_slab_Å": {"O1–Mo(s)": [2.16, 2.17], "C2–Mo(s)": [2.27, 2.61], "O4–Mo(s)": [2.2, 2.29], "Br6–Mo(s)": [2.79, 2.87]}, "own_bonds_Å": {"O1–C2": 1.37, "C2–H3": 1.1, "C2–O4": 1.39, "H5–Br6": 1.53}, "bader_charge_e": -1.35, "bader_charges_e": {"O1": -1.11, "C2": 0.8, "H3": 0.07, "O4": -1.11, "H5": 0.25, "Br6": -0.25}, "work_function_eV": {"clean": 4.84, "with_it": 4.34}, "d_band_centre_of_the_bonded_atoms_when_clean_eV": -0.21, "largest_move_of_a_slab_atom_Å": 0.16, "wavenumbers_cm-1": "76i 58 91 129 148 230 331 366 463 567 592 655 812 1008 1071 1283 1542 2995", "structure_Å": "O1 0.00 0.00 1.71; C2 1.23 -0.56 1.94; H3 1.27 -1.15 2.86; O4 2.35 0.24 1.77; H5 2.44 1.85 2.48; Br6 2.47 3.39 2.47; Mo(s) 0.26 -1.36 0.05; Mo(s) -0.70 1.28 0.10; Mo(s) 3.00 -1.23 0.15; Mo(s) 2.06 1.33 -0.13; Mo(s) 1.12 3.89 0.08; Mo(s) 3.91 3.83 0.03"}}, "run_times": ["a search for a fragment's poses with the learned potential PET-MAD (69 atoms): 295 s on 16 vCPUs (AMD EPYC).", "a search for a step's saddles with the learned potential PET-MAD (70 atoms): 603 s on 16 vCPUs (AMD EPYC).", "rev-vdW-DF2 search for a saddle and its ends in our DFT code, with the learned potential PET-MAD choosing the steps (70 atoms): 601 s on 16 vCPUs (AMD EPYC).", "rev-vdW-DF2 relaxation of a slab in our DFT code (64 atoms): 29 s on 16 vCPUs (AMD EPYC).", "rev-vdW-DF2 single point on a slab in our DFT code, with a search for lower electronic states, 3 runs (64 to 70 atoms): 19 to 311 s each on 16 vCPUs (AMD EPYC).", "r²SCAN+rVV10 single point on a slab in our DFT code, with a search for lower electronic states, 2 runs (64 to 70 atoms): 123 to 142 s each on 16 vCPUs (AMD EPYC).", "optB88-vdW single point on a slab in our DFT code, with a search for lower electronic states, 2 runs (64 to 70 atoms): 37 to 60 s each on 16 vCPUs (AMD EPYC).", "RPBE single point on a slab in our DFT code, with a search for lower electronic states, 2 runs (64 to 70 atoms): 32 to 52 s each on 16 vCPUs (AMD EPYC).", "searches for saddles and their ends with a learned potential, and not DFT (70 atoms): 27 s on one shared H100.", "rev-vdW-DF2 force constants of an adsorbate by finite differences in our DFT code (70 atoms): 588 s on 16 vCPUs (AMD EPYC)."]}